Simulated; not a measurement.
{"series": "CH3N(CH3)CH2CH2NCH3*, on the clean faces of conductors", "what_changes": "the face", "about": "These values are gathered from the members' own records, and the series may have further members that aren't given here. A pair of members is compared in the methods that have both. The methods disagree on it if two put it in opposite orders, each by more than any stated margin, and it's otherwise too close to tell if one is within that margin. Signs are counted likewise. A percentage is null where the mean size is within the margin. Agreement between methods doesn't show that they're right.", "quantities": [{"quantity": "the energy of 5 CH4(g) + 2 NH3(g) → CH3N(CH3)CH2CH2NCH3* + 6.5 H2(g), in eV", "methods_and_checks": ["Plane-wave PAW DFT. rev-vdW-DF2 made the structures and vibrations, from starts that learned potentials proposed, and r²SCAN+rVV10, optB88-vdW and RPBE are single points on those structures. optB88-vdW is close kin to rev-vdW-DF2, so their agreement shows little, and RPBE has no dispersion, so it binds large fragments too weakly. A star marks what is adsorbed. Each fragment is alone in its cell on a clean face, where a film that grows is crowded and rough. Energies are electronic, with no zero-point energy unless they say so. Against 9 binding energies of H, O and small molecules on Ru, Rh and Ir, derived from measurements, the mean absolute error was 0.33 eV (29% of the mean size) in rev-vdW-DF2, 0.49 (43%) in r²SCAN+rVV10, 0.33 (29%) in optB88-vdW and 0.29 (25%) in RPBE. In rev-vdW-DF2, all of them were too strong. RPBE's error is mostly that of NH₃ and two alkanes, which it binds too weakly or not at all. In rev-vdW-DF2, 7 differences between them of over 0.2 eV (0.61 on average) were 25% off, and 100% had the right sign. So rev-vdW-DF2 missed our pass mark (0.2 eV and 25%, with differences under 50% off and 85% right in sign). Trends between faces are barely tested. No measured case had a halogen, a precursor or a large ligand, or was on Mo or a compound."], "members": [{"member": "CoSi₂(111)", "rev-vdW-DF2": 3.39, "r²SCAN+rVV10": 3.73, "optB88-vdW": 3.33, "RPBE": 6.15}, {"member": "NiAl(100)", "rev-vdW-DF2": 2.69, "r²SCAN+rVV10": 3.18, "optB88-vdW": 2.55, "RPBE": 5.3}, {"member": "NiSi(111)", "rev-vdW-DF2": 3.06, "r²SCAN+rVV10": 3.49, "optB88-vdW": 2.92, "RPBE": 5.72}, {"member": "Ni₂Al₃(10-11)", "rev-vdW-DF2": 2.74, "r²SCAN+rVV10": 3.27, "optB88-vdW": 2.62, "RPBE": 5.23}], "agreement": {"margin": 0.05, "all methods but RPBE": {"on_each_member's_sign": {"agree": 4, "disagree": 0}, "on_each_pair's_order": {"agree": 5, "disagree": 0, "too_close_to_tell": 1}}, "all methods": {"on_each_member's_sign": {"agree": 4, "disagree": 0}, "on_each_pair's_order": {"agree": 5, "disagree": 1}}, "r²SCAN+rVV10 against rev-vdW-DF2": {"on_each_member's_sign": {"agree": 4, "disagree": 0}, "on_each_pair's_order": {"agree": 5, "disagree": 0, "too_close_to_tell": 1}, "mean_difference": 0.448, "mean_absolute_difference_as_percent_of_the_mean_size": 15.1, "mean_absolute_difference_in_changes_between_members_as_percent_of_their_mean_size": 26.0}, "optB88-vdW against rev-vdW-DF2": {"on_each_member's_sign": {"agree": 4, "disagree": 0}, "on_each_pair's_order": {"agree": 5, "disagree": 0, "too_close_to_tell": 1}, "mean_difference": -0.115, "mean_absolute_difference_as_percent_of_the_mean_size": 3.9, "mean_absolute_difference_in_changes_between_members_as_percent_of_their_mean_size": 10.7}, "RPBE against rev-vdW-DF2": {"on_each_member's_sign": {"agree": 4, "disagree": 0}, "on_each_pair's_order": {"agree": 5, "disagree": 0, "too_close_to_tell": 1}, "mean_difference": 2.63, "mean_absolute_difference_as_percent_of_the_mean_size": 88.6, "mean_absolute_difference_in_changes_between_members_as_percent_of_their_mean_size": 35.5}}}]}